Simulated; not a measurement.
{"material": "amorphous SiO₂/largely crystalline HfO₂ with an oxide layer of 75% P and 25% Dy", "family": "dipole layers between amorphous silica and largely crystalline hafnia", "design": {"dopant": "Dy", "codopant": "P", "share": 75}, "added_cations_1e14_per_cm2": {"Dy": 1.81, "P": 5.44}, "method": "Learned potentials made this structure. NEP89 quenched the two films, and PET-MAD relaxed them, and then, with every mass set to 25 u, melted the middle of the stack at 5000 K, held it at 3200 K for 4.5 ps, cooled it to 1400 K in 9 ps and then to 100 K, and relaxed it. r²SCAN in our DFT code at 500 eV (PAW, Γ point, dipole correction) then relaxed it for up to 12 steps, towards 0.12 eV/Å. Atoms tagged 0 stayed where the potentials put them, and those tagged 2 moved as one body. The undoped stacks' and crystalline oxides' values were calculated beforehand in our DFT code, with the same PAW files. A threshold shift is the vacuum step of a blank, which is the same stack with a layer of HfO₂, less this stack's. The learned potential is poor for open 4f shells, so it melted Y in place of Dy, and only the DFT relaxation tells the two apart. There Dy is trivalent, with its 4f electrons held in the core, so their levels are left out of the gap. In trials with P alone, no chain of bonds joined the silica to the hafnia in 3 of 16 cells. The shift of such a cell is that of two separate faces with the oxide between them, and not of a bonded gate stack.", "check_against_measurements": "This method missed its check: for six elements, differences between mean shifts were 0.32 V off, where 0.25 was allowed and predicting no change gives 0.44. That supports a large change's direction, and not its size. The other quantities are unchecked. Measured with Dy alone, in other stacks: about −0.25 V from a 1 nm cap, of which an unknown share reached the interface (Van Elshocht et al., Journal of Vacuum Science and Technology B 27, 209, 2009). No measured shift was compared for P.", "limits": "There is no silicon channel, gate metal or fixed charge, and the layer was put at the interface by hand. The potentials have no explicit long-range electrostatics. PET-MAD's energies favour large dipoles more than r²SCAN's do, so it probably exaggerates differences between layers. The slab's free faces can set its gap. The melt's height is fixed by an assumed volume for each oxide, which the added thickness mostly repeats.", "note": "This is one small glass. Its step scatters from glass to glass by 0.6 to 1.2 V, depending on the layer, so only the mean of many is a prediction. A state's shares are as our DFT code divides it among the atoms, and another division would give other shares.", "caution": "Some of these results are doubtful; see the notes after them.", "zero_of_the_shifts": "The blank only adds HfO₂ to HfO₂, which should shift nothing, yet its vacuum step lies 0.26 ± 0.05 V from that of the stack with no layer, for an unknown cause. So the zero of these shifts is unsure by about that much, and those from the blank were mostly more negative than the measured ones.", "threshold_shift_of_all_cells_V": {"mean": -0.463, "standard_error": 0.103, "cells": 126, "mean_from_the_stack_with_no_layer": -0.189}, "r2SCAN": {"vacuum_step_hafnia_less_silica_eV": -2.272, "slab_gap_eV": 3.664, "highest_filled_state_shares": {"O": 0.95, "Si": 0.03, "Hf": 0.0, "P": 0.0, "Dy": 0.02}, "lowest_empty_state_shares": {"O": 0.39, "Si": 0.0, "Hf": 0.61, "P": 0.0, "Dy": 0.0}, "threshold_shift_V": 0.376, "largest_force_left_eV_per_angstrom": 0.071, "dopants": {"Dy": {"effective_coordination_number": 5.86, "oxygen_bond_angstrom": 2.286, "share_of_its_oxygens_on_Si": 0.5, "share_of_its_oxygens_on_Hf": 0.2}, "P": {"effective_coordination_number": 3.86, "oxygen_bond_angstrom": 1.536, "share_of_its_oxygens_on_Si": 0.14, "share_of_its_oxygens_on_Hf": 0.64}}, "Si_O_Si_bridges": 44, "oxygens_on_one_Si": 8, "O_O_bonds": 0}, "structure_from_the_learned_potentials": {"cell_angstrom": [10.5, 10.5, 30.0], "elements": "O O O O Si Si O Si Si Si Si O O Si O O O O Si O O O Si O O O Si Si O Si Si Si Si O O O O Si O O O Si O Si O O O O Si O O O O O O Si Si O Si O O O O O Si O O O O Si O O Hf O O O O O O O O O O O O O O Hf O Hf O Hf O O Hf O O O O O Hf Hf O Hf O O O O O Hf O Hf Hf Hf O Hf O Hf O Hf O O O O O O Hf Hf Hf O Hf O O O Hf Hf Hf O O O O Hf Hf O O O O O O P P O O P O O O Dy O P O O P O O O P O O Dy", "tags": "11100110101111110100100100100100010101110111101110000011010011101010010111211112112221122211221212112121222222211222121212121112221211212112111211111111111111111111111111", "positions_angstrom": [[1.621, 4.422, 11.163], [8.644, 7.866, 15.132], [1.603, 4.458, 13.954], [1.158, 9.436, 7.242], [10.282, 9.322, 8.048], [6.635, 5.813, 12.439], [4.418, 8.765, 12.434], [3.871, 9.848, 6.556], [0.801, 4.5, 12.576], [7.702, 5.45, 6.508], [4.135, 0.101, 9.382], [4.006, 6.808, 10.789], [0.607, 6.572, 10.037], [7.441, 8.41, 14.184], [3.171, 6.685, 13.508], [10.064, 3.481, 12.392], [6.388, 6.367, 6.309], [0.875, 8.764, 14.268], [8.786, 3.986, 8.901], [4.925, 8.612, 6.386], [10.33, 4.331, 9.131], [4.45, 1.598, 8.878], [5.206, 7.167, 7.069], [8.412, 10.488, 11.096], [5.641, 7.363, 8.634], [8.546, 9.056, 5.468], [3.421, 7.504, 12.142], [4.771, 2.083, 7.365], [7.656, 3.997, 5.773], [1.106, 5.057, 9.749], [1.164, 9.407, 5.63], [3.706, 4.853, 7.964], [9.131, 0.048, 5.871], [4.831, 4.948, 9.141], [3.899, 6.18, 7.029], [8.227, 3.503, 10.352], [9.299, 10.493, 7.501], [8.488, 3.431, 11.978], [5.928, 0.445, 12.21], [5.3, 5.095, 12.903], [9.624, 7.906, 7.588], [9.87, 9.791, 11.138], [0.268, 6.106, 12.635], [7.534, 0.479, 12.386], [5.403, 9.738, 9.985], [0.422, 7.996, 5.222], [3.454, 0.227, 10.879], [6.56, 6.176, 10.835], [5.284, 6.345, 9.876], [3.931, 3.467, 7.133], [6.352, 2.299, 7.232], [4.395, 0.877, 6.321], [0.125, 0.099, 5.165], [2.744, 9.601, 5.372], [0.975, 8.288, 17.047], [0.9, 10.26, 13.77], [9.46, 7.758, 5.952], [9.759, 8.244, 11.619], [7.792, 2.586, 6.579], [8.871, 6.288, 5.732], [7.869, 4.761, 12.634], [7.923, 2.038, 12.616], [7.054, 7.254, 13.136], [8.246, 1.367, 5.589], [4.825, 10.013, 11.51], [8.867, 2.793, 7.79], [0.255, 0.05, 12.298], [2.251, 5.004, 8.663], [7.91, 5.144, 8.113], [0.52, 7.265, 11.486], [3.472, 9.816, 8.144], [10.494, 9.658, 9.63], [9.675, 4.109, 17.154], [2.933, 0.66, 19.002], [1.478, 9.488, 24.832], [3.372, 5.912, 21.074], [3.251, 9.466, 21.205], [7.897, 4.595, 16.049], [6.184, 4.927, 20.4], [6.72, 5.99, 24.835], [2.925, 7.996, 18.783], [8.684, 4.491, 18.809], [1.792, 7.738, 23.016], [9.536, 9.493, 24.783], [9.532, 5.997, 24.79], [0.667, 6.428, 19.762], [8.222, 2.547, 21.073], [5.573, 0.74, 24.404], [4.323, 4.247, 22.822], [8.165, 5.994, 23.313], [9.036, 9.578, 21.12], [3.99, 7.724, 20.508], [4.322, 0.74, 22.817], [7.048, 4.242, 23.02], [7.144, 6.274, 19.308], [7.047, 0.742, 23.019], [8.522, 6.078, 21.072], [4.278, 6.0, 24.78], [2.593, 5.926, 16.344], [9.42, 2.119, 16.564], [5.576, 4.242, 24.407], [4.148, 0.735, 20.689], [7.046, 7.742, 23.022], [4.491, 4.119, 20.77], [1.796, 0.74, 23.015], [9.575, 0.742, 22.829], [9.534, 2.492, 24.784], [6.721, 9.492, 24.835], [1.793, 4.244, 23.01], [2.91, 9.49, 23.299], [4.279, 9.493, 24.772], [2.442, 9.817, 17.546], [1.667, 6.572, 17.93], [0.33, 0.74, 24.41], [9.574, 4.244, 22.83], [5.572, 7.741, 24.408], [4.032, 3.82, 18.739], [0.331, 4.241, 24.411], [6.112, 8.695, 15.137], [0.328, 7.739, 24.414], [0.634, 3.606, 20.517], [1.477, 5.987, 24.834], [0.926, 3.599, 17.924], [1.477, 2.494, 24.826], [6.199, 2.604, 18.197], [2.958, 2.488, 20.981], [6.984, 1.532, 19.71], [2.913, 5.992, 23.302], [8.163, 9.492, 23.311], [4.28, 2.492, 24.772], [9.345, 4.141, 20.724], [6.721, 2.491, 24.831], [9.269, 10.036, 16.657], [5.774, 7.566, 19.785], [8.165, 2.491, 23.31], [9.896, 7.627, 20.602], [2.912, 2.493, 23.297], [5.828, 10.499, 19.999], [5.494, 2.344, 20.861], [9.575, 7.739, 22.829], [0.27, 1.018, 20.359], [1.505, 2.289, 19.356], [9.315, 8.011, 16.977], [4.322, 7.74, 22.82], [1.922, 8.032, 11.727], [7.412, 6.782, 17.18], [10.305, 6.076, 16.817], [2.836, 0.843, 16.134], [3.665, 2.409, 14.224], [5.167, 3.621, 17.714], [9.79, 10.402, 20.015], [6.022, 5.029, 17.754], [0.168, 9.262, 19.434], [5.306, 9.762, 15.935], [0.188, 0.721, 14.962], [4.751, 0.193, 14.727], [4.037, 9.069, 16.515], [3.953, 4.673, 14.488], [7.861, 9.871, 13.558], [6.804, 5.588, 16.387], [2.45, 0.321, 13.717], [4.704, 3.462, 16.329], [10.136, 0.774, 16.426], [6.085, 0.015, 16.923], [8.712, 7.645, 18.976], [8.69, 0.504, 19.138], [3.404, 1.042, 14.73], [0.762, 0.722, 17.502], [5.762, 5.889, 15.398], [1.318, 6.726, 14.703]]}, "structure_after_r2SCAN": {"cell_angstrom": [10.5, 10.5, 30.0], "elements": "O O O O Si Si O Si Si Si Si O O Si O O O O Si O O O Si O O O Si Si O Si Si Si Si O O O O Si O O O Si O Si O O O O Si O O O O O O Si Si O Si O O O O O Si O O O O Si O O Hf O O O O O O O O O O O O O O Hf O Hf O Hf O O Hf O O O O O Hf Hf O Hf O O O O O Hf O Hf Hf Hf O Hf O Hf O Hf O O O O O O Hf Hf Hf O Hf O O O Hf Hf Hf O O O O Hf Hf O O O O O O P P O O P O O O Dy O P O O P O O O P O O Dy", "tags": "11100110101111110100100100100100010101110111101110000011010011101010010111211112112221122211221212112121222222211222121212121112221211212112111211111111111111111111111111", "positions_angstrom": [[1.628, 4.484, 11.165], [8.662, 7.919, 14.994], [1.586, 4.528, 13.954], [1.158, 9.436, 7.242], [10.282, 9.322, 8.048], [6.649, 5.834, 12.373], [4.442, 8.804, 12.414], [3.871, 9.848, 6.556], [0.797, 4.558, 12.564], [7.702, 5.45, 6.508], [4.138, 0.104, 9.367], [4.032, 6.835, 10.768], [0.616, 6.615, 10.013], [7.445, 8.453, 14.066], [3.208, 6.72, 13.458], [10.068, 3.531, 12.395], [6.388, 6.367, 6.309], [0.872, 8.854, 14.221], [8.786, 3.986, 8.901], [4.925, 8.612, 6.386], [10.321, 4.352, 9.154], [4.45, 1.598, 8.878], [5.206, 7.167, 7.069], [8.419, 10.555, 11.034], [5.641, 7.363, 8.634], [8.546, 9.056, 5.468], [3.446, 7.549, 12.098], [4.771, 2.083, 7.365], [7.656, 3.997, 5.773], [1.102, 5.09, 9.738], [1.164, 9.407, 5.63], [3.706, 4.853, 7.964], [9.131, 0.048, 5.871], [4.83, 4.94, 9.14], [3.899, 6.18, 7.029], [8.224, 3.51, 10.353], [9.299, 10.493, 7.501], [8.496, 3.468, 11.97], [5.931, 0.513, 12.15], [5.308, 5.108, 12.806], [9.624, 7.906, 7.588], [9.87, 9.846, 11.098], [0.272, 6.168, 12.609], [7.535, 0.538, 12.321], [5.416, 9.751, 9.966], [0.422, 7.996, 5.222], [3.46, 0.237, 10.862], [6.598, 6.162, 10.77], [5.295, 6.338, 9.855], [3.931, 3.467, 7.133], [6.352, 2.299, 7.232], [4.395, 0.877, 6.321], [0.125, 0.099, 5.165], [2.744, 9.601, 5.372], [1.057, 8.367, 16.936], [0.934, 10.333, 13.685], [9.46, 7.758, 5.952], [9.769, 8.306, 11.609], [7.792, 2.586, 6.579], [8.871, 6.288, 5.732], [7.889, 4.806, 12.624], [7.936, 2.08, 12.613], [7.037, 7.296, 13.033], [8.246, 1.367, 5.589], [4.838, 10.047, 11.481], [8.867, 2.793, 7.79], [0.268, 0.126, 12.23], [2.251, 5.004, 8.663], [7.91, 5.144, 8.113], [0.526, 7.322, 11.452], [3.472, 9.816, 8.144], [10.516, 9.677, 9.617], [9.779, 4.203, 16.951], [3.015, 0.747, 18.859], [1.616, 9.569, 24.654], [3.509, 5.994, 20.892], [3.377, 9.549, 21.04], [7.998, 4.695, 15.866], [6.331, 4.967, 20.216], [6.859, 6.07, 24.657], [3.014, 8.064, 18.654], [8.822, 4.58, 18.622], [1.931, 7.818, 22.837], [9.674, 9.574, 24.604], [9.67, 6.078, 24.611], [0.761, 6.504, 19.644], [8.345, 2.626, 20.887], [5.711, 0.821, 24.225], [4.461, 4.328, 22.644], [8.303, 6.074, 23.135], [9.117, 9.673, 20.959], [4.116, 7.809, 20.347], [4.461, 0.821, 22.639], [7.187, 4.323, 22.841], [7.257, 6.343, 19.131], [7.186, 0.822, 22.841], [8.623, 6.165, 20.9], [4.417, 6.081, 24.602], [2.687, 6.0, 16.247], [9.458, 2.203, 16.449], [5.715, 4.322, 24.228], [4.254, 0.821, 20.518], [7.185, 7.822, 22.843], [4.626, 4.201, 20.592], [1.934, 0.821, 22.837], [9.713, 0.822, 22.651], [9.673, 2.572, 24.606], [6.86, 9.572, 24.657], [1.932, 4.325, 22.831], [3.049, 9.57, 23.121], [4.418, 9.573, 24.594], [2.495, 9.896, 17.433], [1.754, 6.654, 17.809], [0.468, 0.82, 24.232], [9.712, 4.325, 22.652], [5.711, 7.822, 24.229], [4.156, 3.868, 18.572], [0.469, 4.321, 24.232], [6.11, 8.748, 15.007], [0.466, 7.819, 24.235], [0.746, 3.706, 20.328], [1.615, 6.067, 24.655], [1.018, 3.687, 17.736], [1.616, 2.574, 24.648], [6.317, 2.646, 18.027], [3.076, 2.583, 20.822], [7.089, 1.591, 19.547], [3.052, 6.072, 23.124], [8.301, 9.572, 23.133], [4.418, 2.573, 24.593], [9.454, 4.227, 20.542], [6.86, 2.572, 24.652], [9.345, 10.112, 16.502], [5.89, 7.622, 19.62], [8.303, 2.572, 23.131], [9.995, 7.718, 20.436], [3.05, 2.574, 23.119], [5.926, 10.564, 19.835], [5.614, 2.42, 20.695], [9.714, 7.819, 22.651], [0.362, 1.129, 20.198], [1.607, 2.387, 19.177], [9.386, 8.087, 16.806], [4.46, 7.821, 22.641], [1.938, 8.073, 11.703], [7.482, 6.855, 17.025], [10.404, 6.176, 16.64], [2.86, 0.919, 16.021], [3.648, 2.473, 14.093], [5.288, 3.662, 17.545], [9.896, 10.498, 19.869], [6.136, 5.065, 17.591], [0.299, 9.361, 19.319], [5.388, 9.853, 15.827], [0.253, 0.848, 14.846], [4.807, 0.303, 14.647], [4.126, 9.192, 16.452], [3.972, 4.72, 14.396], [7.869, 9.913, 13.463], [6.887, 5.658, 16.225], [2.505, 0.34, 13.622], [4.818, 3.494, 16.164], [10.191, 0.868, 16.303], [6.241, 0.073, 16.776], [8.824, 7.726, 18.806], [8.798, 0.573, 18.976], [3.435, 1.107, 14.62], [0.808, 0.816, 17.388], [5.822, 5.947, 15.262], [1.364, 6.804, 14.624]]}, "notes_on_the_results": {"known_limit": "Where our DFT code holds a lanthanide's 4f shell in the core, it uses pslibrary's PAW files with an added f projector. That projector was set by agreement with VASP, so a repeat in VASP isn't wholly independent. "}, "run_times": ["melt and quench of 2 cells with the learned potential PET-MAD, 64 runs (170 atoms): 3,767 to 6,128 s each on 4 vCPUs (AMD EPYC).", "r²SCAN relaxation in our DFT code, 128 runs (170 atoms): 126 to 942 s each on 16 vCPUs (AMD EPYC, Intel Xeon).", "HSE06 single point in our DFT code, 4 runs (170 atoms): 458 to 932 s each on 16 vCPUs (AMD EPYC, Intel Xeon)."]}